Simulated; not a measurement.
{"material": "C2/m Hf₂Te(001) on Fm-3m Rh(100)", "family": "joints between two conductors", "design": {"substrate": "Rh", "film": "Hf2Te", "fit": 1}, "method": "One abrupt interface between two stoichiometric slabs in vacuum, at 0 K, with the film strained to the substrate. Indices are on the axes of each space group's standard setting. Each crystal was relaxed beforehand in r²SCAN+rVV10 in VASP. The learned potential PET-MAD ranked its faces and endings, and with D3 chose the arrangement, and but for magnetic metals and some other magnets set the film's thinning and inner displacements and each slab's far face, which DFT holds as they are. r²SCAN+rVV10 in our DFT code (PAW, 480 eV, dipole correction) relaxed up to 6 Å on each side of the interface, and the same atoms of each slab alone, for up to three pairs of endings. The values are those of the pair with the highest work of separation less the cost of its two cuts, which is the potential's less what the bare slabs gain in DFT.", "check_against_measurements": {"summary": "The works were compared with published values for 30 pairs. The 6 pairs of solid elements, whose values rest on estimated surface energies, were 0.27 J/m² off (root mean square), but the 24 of a metal on a carbide, nitride or boride, mostly measured as liquid drops and then raised by 28% (the median by which the solid metals' calculated surface energies exceed their liquids' measured surface tensions), were 1.3 J/m² too high on average, and their differences hardly beat predicting none (1.15 against 1.26 J/m²). The work functions of 41 faces, nearly all of elements, were 0.31 eV off, and 0.11 eV too low on average. Works between other compounds, and the distance, are unchecked. About a fifth of the library was added after this comparison: most of its magnets, ordered alloys and semimetals, every crystal of over 24 atoms, and those with Pr, Nd or a noble gas.", "properties": {"work of separation": {"bar": "missed, with an error in a change of 1.18 J/m², against a bar of 0.45 and 1.44 for predicting no change", "least_change_taken_as_resolved": "1.45 J/m²"}, "contact potential": {"bar": "missed, with an error in a change of 0.41 eV, against a bar of 0.30 and 0.82 for predicting no change", "least_change_taken_as_resolved": "0.45 eV"}}}, "warnings": ["Nothing tests how far the two crystals would react in time, or whether this interface could be grown. Other faces, endings or oxygen contents can give very different values."], "substrate": {"formula": "Rh", "space_group": "Fm-3m", "lattice_lengths_A": [3.795, 3.795, 3.795], "face": "(100)", "cells_in_the_ending": 1, "outer_planes_before_relaxing": "Rh, Rh at 1.9 Å", "bare_work_function_eV": 5.18}, "film": {"formula": "Hf2Te", "space_group": "C2/m", "lattice_lengths_A": [15.157, 3.735, 10.036], "face": "(001)", "cells_in_the_ending": 1, "outer_planes_before_relaxing": "HfTe, Te at 0.7 Å, Hf at 2.2 Å, Hf at 2.6 Å", "on_the_relaxed_bare_face": "each element's outermost atom lies at a depth of 0.0 Å for Te and 0.3 Å for Hf", "note": "The lattice lengths are the unstrained crystal's, and the bare levels the strained film's.", "bare_work_function_eV": 3.46}, "fit": "2 cells of Hf₂Te(001) on 8 of Rh(100), with [010] along [001], in 57.6 Å² and 104 atoms; the film is strained by +1.6% and +0.1% in the plane and −0.8% along its normal", "values": {"work_of_separation_J_per_m2": 3.05, "shortest_distance_across_A": 2.42, "contact_potential_eV": -1.71}, "standard_errors": {}, "definitions": {"work_of_separation_J_per_m2": "The energy to part the interface into two relaxed slabs, with the film still strained.", "shortest_distance_across_A": "The shortest distance between an atom of the substrate and one of the film.", "contact_potential_eV": "The film's work function less the substrate's, on the bare faces that join."}, "search": ["the learned potential PET-MAD, with D3's dispersion, relaxed 32 placings, and has a work of separation of 3.02 J/m² for this one", "Hf₂Te ends, before relaxing and in one cell of its face, in HfTe, Te at 0.7 Å, Hf at 2.2 Å, Hf at 2.6 Å"], "other_endings": [], "bonding": "shortest distance across 2.42 Å (Hf–Rh, the film's atom first); contacts within 1.17 times their covalent radii and 0.7 Å of both atoms' shortest: Hf–Rh 12.2 per nm² at 2.42–3.07 Å, Te–Rh 12.2 per nm² at 2.51–2.93 Å", "structure": {"cell_A": [[2.683, 2.683, 0.0], [-10.732, 10.732, 0.0], [0.0, 0.0, 44.8]], "symbols": "Rh Rh Rh Rh Rh Rh Rh Rh Rh Rh Rh Rh Rh Rh Rh Rh Rh Rh Rh Rh Rh Rh Rh Rh Rh Rh Rh Rh Rh Rh Rh Rh Rh Rh Rh Rh Rh Rh Rh Rh Rh Rh Rh Rh Rh Rh Rh Rh Rh Rh Rh Rh Rh Rh Rh Rh Hf Te Te Hf Hf Hf Hf Hf Hf Te Te Hf Hf Te Te Hf Hf Hf Hf Hf Hf Te Te Hf Hf Te Te Hf Hf Hf Hf Hf Hf Te Te Hf Hf Te Te Hf Hf Hf Hf Hf Hf Te Te Hf", "substrate_atoms": 56, "positions_from_the_learned_potential_A": [[-8.04, 8.05, 7.03], [-6.71, 9.39, 8.84], [-8.05, 8.05, 10.73], [-6.71, 9.39, 12.62], [-5.38, 10.75, 14.52], [-6.73, 9.41, 16.44], [-5.34, 10.7, 18.51], [-8.04, 10.73, 7.03], [-6.71, 12.07, 8.84], [-8.05, 10.73, 10.73], [-6.71, 12.07, 12.62], [-8.06, 10.74, 14.56], [-6.7, 12.06, 16.48], [-8.04, 10.72, 18.31], [-5.36, 5.36, 7.03], [-4.02, 6.71, 8.84], [-5.37, 5.37, 10.73], [-4.02, 6.71, 12.62], [-5.38, 5.38, 14.49], [-3.98, 6.67, 16.34], [-2.67, 8.04, 18.14], [-5.36, 8.05, 7.03], [-4.02, 9.39, 8.84], [-5.37, 8.05, 10.73], [-4.02, 9.39, 12.62], [-5.38, 8.06, 14.51], [-4.06, 9.42, 16.37], [-5.33, 8.01, 18.12], [-2.68, 2.68, 7.03], [-1.34, 4.02, 8.84], [-2.68, 2.68, 10.73], [-1.34, 4.02, 12.62], [0.01, 5.35, 14.51], [-1.34, 4.02, 16.39], [-0.04, 5.4, 18.18], [-2.68, 5.36, 7.03], [-1.34, 6.71, 8.84], [-2.68, 5.37, 10.73], [-1.34, 6.71, 12.62], [-2.67, 5.35, 14.49], [-1.35, 6.72, 16.35], [-2.68, 5.36, 18.29], [-10.73, 10.73, 7.03], [-9.39, 12.07, 8.84], [-10.73, 10.73, 10.73], [1.34, 1.34, 12.62], [-8.04, 13.41, 14.55], [1.34, 1.34, 16.47], [2.65, 2.71, 18.35], [0.01, 2.68, 7.03], [1.34, 4.02, 8.84], [0.0, 2.68, 10.73], [1.34, 4.02, 12.62], [0.01, 2.67, 14.52], [1.34, 4.02, 16.4], [-0.07, 2.75, 18.36], [-6.64, 6.64, 37.39], [-6.78, 9.47, 37.77], [-3.77, 6.45, 37.14], [-8.64, 8.66, 35.57], [-5.55, 8.24, 35.15], [-2.48, 7.84, 34.83], [-7.38, 10.1, 33.23], [-7.0, 7.02, 32.89], [-3.9, 6.54, 32.5], [-8.76, 8.76, 30.98], [-5.74, 5.74, 30.38], [-5.93, 8.62, 30.34], [-3.9, 9.24, 27.75], [-6.77, 9.43, 27.72], [-3.76, 6.41, 27.13], [-8.62, 8.64, 25.61], [-5.51, 8.17, 25.21], [-2.45, 7.77, 24.87], [-7.35, 10.02, 23.27], [-4.31, 9.66, 22.98], [-3.85, 6.5, 22.6], [-6.11, 11.46, 21.03], [-3.05, 8.39, 20.6], [-6.0, 8.66, 20.4], [0.07, 2.61, 37.39], [-2.75, 2.76, 37.77], [-7.8, 13.16, 37.14], [-1.94, 4.64, 35.57], [-1.52, 1.53, 35.15], [-9.19, 11.87, 34.83], [-3.36, 3.4, 33.23], [-0.3, 2.99, 32.89], [-7.92, 13.25, 32.5], [-2.05, 4.74, 30.98], [0.97, 1.72, 30.38], [-1.91, 1.92, 30.34], [0.13, 2.53, 27.75], [-0.07, 5.41, 27.72], [-7.78, 13.12, 27.13], [-1.91, 4.62, 25.61], [1.2, 4.14, 25.21], [-9.16, 11.79, 24.87], [-0.63, 5.99, 23.22], [-0.25, 2.91, 22.91], [-7.91, 13.24, 22.59], [-2.03, 4.7, 20.92], [1.16, 1.51, 20.4], [0.91, 4.44, 20.31]], "relaxed_positions_A": [[-8.04, 8.05, 7.03], [-6.71, 9.39, 8.84], [-8.05, 8.05, 10.73], [-6.71, 9.39, 12.62], [-5.37, 10.74, 14.52], [-6.73, 9.41, 16.43], [-5.36, 10.72, 18.58], [-8.04, 10.73, 7.03], [-6.71, 12.07, 8.84], [-8.05, 10.73, 10.73], [-6.71, 12.07, 12.62], [-8.06, 10.74, 14.54], [-6.69, 12.06, 16.45], [-8.05, 10.73, 18.28], [-5.36, 5.36, 7.03], [-4.02, 6.71, 8.84], [-5.37, 5.37, 10.73], [-4.02, 6.71, 12.62], [-5.38, 5.38, 14.49], [-3.99, 6.67, 16.34], [-2.67, 8.04, 18.15], [-5.36, 8.05, 7.03], [-4.02, 9.39, 8.84], [-5.37, 8.05, 10.73], [-4.02, 9.39, 12.62], [-5.38, 8.06, 14.52], [-4.05, 9.41, 16.38], [-5.34, 8.02, 18.13], [-2.68, 2.68, 7.03], [-1.34, 4.02, 8.84], [-2.68, 2.68, 10.73], [-1.34, 4.02, 12.62], [0.01, 5.36, 14.51], [-1.34, 4.02, 16.39], [-0.03, 5.4, 18.2], [-2.68, 5.36, 7.03], [-1.34, 6.71, 8.84], [-2.68, 5.37, 10.73], [-1.34, 6.71, 12.62], [-2.67, 5.35, 14.49], [-1.36, 6.72, 16.36], [-2.68, 5.36, 18.27], [-10.73, 10.73, 7.03], [-9.39, 12.07, 8.84], [-10.73, 10.73, 10.73], [1.34, 1.34, 12.62], [-8.05, 13.41, 14.55], [1.34, 1.34, 16.46], [2.66, 2.71, 18.35], [0.01, 2.68, 7.03], [1.34, 4.02, 8.84], [0.0, 2.68, 10.73], [1.34, 4.02, 12.62], [0.01, 2.68, 14.53], [1.33, 4.03, 16.39], [-0.05, 2.73, 18.36], [-6.72, 6.74, 37.44], [-6.86, 9.57, 37.82], [-3.85, 6.55, 37.2], [-8.73, 8.76, 35.62], [-5.63, 8.34, 35.21], [-2.56, 7.94, 34.88], [-7.47, 10.2, 33.28], [-7.09, 7.11, 32.94], [-3.98, 6.63, 32.55], [-8.84, 8.86, 31.03], [-5.82, 5.84, 30.43], [-6.02, 8.72, 30.4], [-3.98, 9.33, 27.8], [-6.86, 9.53, 27.77], [-3.84, 6.51, 27.18], [-8.7, 8.74, 25.66], [-5.59, 8.27, 25.26], [-2.54, 7.86, 24.93], [-7.33, 10.02, 23.34], [-4.26, 9.62, 23.01], [-3.81, 6.47, 22.65], [-6.05, 11.42, 21.09], [-2.99, 8.35, 20.63], [-5.96, 8.64, 20.39], [-0.01, 2.71, 37.44], [-2.84, 2.86, 37.82], [-7.88, 13.25, 37.2], [-2.02, 4.73, 35.62], [-1.6, 1.63, 35.21], [-9.27, 11.96, 34.88], [-3.44, 3.49, 33.28], [-0.38, 3.09, 32.94], [-8.01, 13.34, 32.55], [-2.13, 4.84, 31.03], [0.88, 1.81, 30.43], [-1.99, 2.01, 30.4], [0.04, 2.62, 27.8], [-0.15, 5.5, 27.77], [-7.87, 13.22, 27.18], [-1.99, 4.71, 25.66], [1.12, 4.24, 25.26], [-9.25, 11.89, 24.93], [-0.61, 5.98, 23.27], [-0.19, 2.86, 22.93], [-7.87, 13.22, 22.61], [-1.98, 4.66, 20.93], [1.23, 1.44, 20.38], [0.96, 4.4, 20.28]], "largest_force_eV_per_A": 0.068}, "run_times": ["structure search with the learned potential PET-MAD and D3 (104 atoms): 87 s on 16 vCPUs (Intel Xeon).", "r²SCAN+rVV10 relaxation of a slab in our DFT code, 3 runs (48 to 104 atoms): 67 to 680 s each on 16 vCPUs (AMD EPYC, Intel Xeon).", "r²SCAN+rVV10 single point of a slab in our DFT code, 3 runs (48 to 104 atoms): 56 to 786 s each on 16 vCPUs (AMD EPYC, Intel Xeon)."]}